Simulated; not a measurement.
{"formula": "CsTlY2S4", "space_group": "P-6m2", "property": "lattice thermal conductivity", "of": {"temperature_K": 300}, "method": {"name": "the phonons' Boltzmann equation with three-phonon, four-phonon and isotope scattering, and wave-like tunnelling between branches, on forces from r²SCAN+rVV10", "program": "The DFT code, phono3py 4.13 and FourPhonon 1.3, with our own scripts for the force constants", "known_error": "In our test of r²SCAN near 300 K on 44 crystals that are bonded in three dimensions, it lay typically 13% above single crystals' measured values and 50% above polycrystals', and one in ten was off by a factor of 2."}, "notes": ["The crystal is taken as perfectly ordered, and any mixing of its elements on one kind of site, as in a solid solution, would usually lower the conductivity, and greatly if their masses differ widely.", "The conductivity is a mean over directions, for the perfect lattice as it is at 0 K, whether or not that survives to this temperature.", "The force constants were fitted to the forces in 108 randomly displaced supercells, with Born charges found by perturbation theory with r²SCAN.", "The strongest bonds set the cubic forces' share, which says little of a loosely held atom.", "The carriers' medians are weighted by the heat that each mode carries, and that of the free path needn't be the product of the other two. These medians follow whichever modes still carry the heat, so more scattering can raise them.", "The carriers' speed along a direction is only its part that way, and the figures that name no direction are of the mean.", "Branches are counted from the lowest at each wavevector.", "The phonons' mesh has 1,445 wavevectors, and a listed mode's share of the heat is that of all its equivalent wavevectors together. The modes nearest Γ also stand for the longer waves that the mesh misses, so their shares, and those of the lowest frequencies, depend on the mesh. The four-phonon rates are sampled at random, so the lifetime and share of a mode that is scattered mostly that way can be far off.", "Tunnelling between branches is in the conductivity, and is left out of the shares of the heat and of the medians.", "Wavevectors q are in the reciprocal axes of the conventional cell.", "The vibrations are calculated without spin–orbit coupling, which can shift them with such heavy atoms.", "The remaining notes are on the crystal's structure and ground state.", "The gap in r²SCAN+rVV10 is typically 20 to 30% too narrow, by our tests.", "With spin–orbit coupling a gap in r²SCAN+rVV10 is usually too narrow, so it needn't be nearer the real one than the gap without."], "caution": "Some of these results are doubtful; see the notes after them.", "values": {"conductivity_W_per_m_K": 2.7, "conductivity_by_axis_W_per_m_K": {"a": 3.4, "b": 3.4, "c": 1.3}, "isotopically_pure_conductivity_W_per_m_K": 2.7, "conductivity_in_100_nm_grains_W_per_m_K": 2.0, "conductivity_by_axis_within_one_100_nm_grain_W_per_m_K": {"a": 2.7, "b": 2.7, "c": 0.62}, "frequency_below_which_heat_is_carried_in_100_nm_grains_cm-1": {"50%": 97, "90%": 158}, "percent_of_heat_by_the_lowest_three_branches_in_100_nm_grains": 20, "lattice_thermal_diffusivity_mm2_per_s": 1.8, "isochoric_heat_capacity_MJ_per_m3_K": 1.44, "heat_carriers": {"median_free_path_nm": 11, "median_speed_km_per_s": 2.2, "median_lifetime_ps": 5.7, "percent_of_heat_capacity_that_carries_half_the_heat": 4.7}, "heat_carriers_along_the_best_direction": {"median_speed_km_per_s": 1.7, "median_lifetime_ps": 4.8, "percent_of_heat_capacity_that_carries_half_the_heat": 3.3}, "heat_carriers_along_the_worst_direction": {"median_speed_km_per_s": 2.2, "median_lifetime_ps": 34, "percent_of_heat_capacity_that_carries_half_the_heat": 0.07}, "frequency_below_which_heat_is_carried_cm-1": {"50%": 77, "90%": 152}, "percent_of_heat_by_frequency_cm-1": {"0 to 25": 25, "25 to 50": 14, "50 to 75": 10, "75 to 100": 12, "100 to 125": 17, "125 to 150": 11, "150 to 175": 5, "175 to 200": 0, "200 to 225": 2, "over 225": 4}, "percent_of_heat_by_branch": {"1": 6, "2": 14, "3": 14, "4": 4, "5": 6, "6": 3, "7 to 24": 53}, "modes_that_carry_the_most_heat": [{"branch": 3, "at": "q = (0, 0, 1/5)", "equivalent_wavevectors": 2, "frequency_cm-1": 19, "speed_km_per_s": 4.3, "lifetime_ps": 160, "percent_of_heat": 4.6}, {"branch": 2, "at": "q = (1/17, 0, 1/5)", "equivalent_wavevectors": 12, "frequency_cm-1": 17, "speed_km_per_s": 2.2, "lifetime_ps": 95, "percent_of_heat": 4.5}, {"branch": 3, "at": "q = (1/17, 0, 0)", "equivalent_wavevectors": 6, "frequency_cm-1": 23, "speed_km_per_s": 3.5, "lifetime_ps": 54, "percent_of_heat": 4.1}, {"branch": 2, "at": "q = (1/17, 0, 0)", "equivalent_wavevectors": 6, "frequency_cm-1": 13, "speed_km_per_s": 2.2, "lifetime_ps": 140, "percent_of_heat": 4.0}, {"branch": 3, "at": "q = (1/17, 0, 1/5)", "equivalent_wavevectors": 12, "frequency_cm-1": 28, "speed_km_per_s": 3.3, "lifetime_ps": 17, "percent_of_heat": 1.9}, {"branch": 1, "at": "q = (1/17, 0, 1/5)", "equivalent_wavevectors": 12, "frequency_cm-1": 17, "speed_km_per_s": 2.2, "lifetime_ps": 31, "percent_of_heat": 1.4}, {"branch": 5, "at": "q = (1/17, 0, 2/5)", "equivalent_wavevectors": 12, "frequency_cm-1": 41, "speed_km_per_s": 3.3, "lifetime_ps": 16, "percent_of_heat": 1.2}, {"branch": 2, "at": "q = (1/17, 0, 2/5)", "equivalent_wavevectors": 12, "frequency_cm-1": 24, "speed_km_per_s": 1.9, "lifetime_ps": 39, "percent_of_heat": 1.1}], "heat_capacity_weighted_anharmonic_linewidth_percent_of_frequency": 2.3, "that_linewidth_without_four_phonon_scattering_percent": 1.3, "cubic_forces_at_classical_thermal_displacements_percent_of_harmonic": 19, "four_phonon_percent_of_heat_carrying_phonons_scattering": 15, "tunnelling_percent_of_conductivity": 3}, "structure": {"cell": {"a": 4.025, "c": 15.469}, "sites": [["Cs", "1a", 0, 0, 0], ["Tl", "1d", "1/3", "2/3", 0.5], ["Y", "2i", "2/3", "1/3", 0.2601], ["S", "2g", 0, 0, 0.3557], ["S", "2h", "1/3", "2/3", 0.1641]], "relaxed_in": "r²SCAN+rVV10", "starting_structure": "a calculated one from the Open Quantum Materials Database"}, "ground_state": {"method": "r²SCAN+rVV10", "program": "dft", "energy_above_hull_meV_per_atom": 2, "magnetic_order": "none"}, "notes_on_the_results": {"notes": ["The conductivity would be 23% higher without four-phonon scattering, and 1% lower in the relaxation-time approximation.", "Our own correction for the longest sound waves, which phono3py's mesh samples poorly, gives 8% of the conductivity.", "The grains' walls are taken to scatter every phonon. The conductivity in grains includes 0.07 W/(m K) of tunnelling, which was calculated again with the walls' scattering added to the modes' widths. The values by axis within one grain include tunnelling.", "By the fitted force constants, the lowest optical mode at Γ is 40 cm⁻¹, moving the atoms mostly perpendicular to c, with 62% of its kinetic energy on Tl and 29% on Cs; and the lowest mode of the waves that double the cell, at A, is 22 cm⁻¹, moving the atoms mostly perpendicular to c, with 67% of its kinetic energy on Tl, 20% on Y and 13% on S. Under 40 cm⁻¹ the fit can be off by tens of cm⁻¹, and can hide a weak instability. A mode can be low because its atoms are heavy, so these shares needn't show which atom is held most loosely.", "A separate calculation of its harmonic spectrum, by frozen waves, found no imaginary mode at its own wavevectors."]}, "run_times": {"this_property": ["Drawing of randomly displaced supercells: 1 s on 4 vCPUs (AMD EPYC).", "r²SCAN+rVV10 single point, 86 runs: from 4 s (24 atoms, 18 k-points) to 27 s (40 atoms, 4 k-points) on 16 vCPUs, summing to 15 min.", "r²SCAN+rVV10 single point, 26 runs: from 11 s (24 atoms, 9 k-points) to 31 s (32 atoms, 6 k-points) on 4 vCPUs (Intel Xeon), summing to 9.6 min.", "r²SCAN DFPT permittivity and Born charges with their ground state (8 atoms, 98 k-points, further k-points of its own for the field's response): 16 s on 16 vCPUs (Intel Xeon).", "phono3py and FourPhonon, phonon Boltzmann transport with three-phonon scattering and randomly sampled four-phonon processes, after a fit of force constants to given forces (8 atoms, 1,445 three-phonon q-points): 5.4 min on 16 vCPUs (AMD EPYC).", "Together these used 6.0 vCPU-hours."]}}